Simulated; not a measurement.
{"formula": "PtPb", "space_group": "P6_3/mmc", "property": "relaxed structure and ground state", "method": {"name": "RPBE", "program": "dft", "in_general": "The crystal is relaxed with density functional theory in a plane-wave PAW code, using RPBE, a GGA functional, with spin. DFT starts from a learned potential's guess (PET-MAD or PET-OMat) where that lies near the starting structure, and from the starting structure too where the guess goes far. A few collinear magnetic orders are tried wherever a moment survives, and the relaxation keeps the starting symmetry unless such an order lowers it. All this is at 0 K, for perfectly ordered crystals, without zero-point energy, spin–orbit coupling, a Hubbard U or long-range dispersion forces."}, "values": {"volume_Å3_per_atom": 23.81, "density_g_per_cm3": 14.03, "formation_energy_eV_per_atom": -0.226, "band_gap_eV": 0.0, "magnetic_order": "none"}, "structure": {"cell": {"a": 4.434, "c": 5.594}, "sites": [["Pt", "2a", 0, 0, 0], ["Pb", "2c", "1/3", "2/3", 0.25]], "relaxed_in": "RPBE", "starting_structure": "a calculated one from the Materials Project", "before_relaxation": {"space_group": "P6_3/mmc", "cell": {"a": 4.327, "c": 5.525}, "sites": [["Pt", "2a", 0, 0, 0], ["Pb", "2c", "1/3", "2/3", 0.25]]}}, "notes_on_the_results": {"notes": ["Relaxed PtPb: space group P6_3/mmc, 4 atoms in the primitive cell, 23.81 Å³ per atom, 14.03 g/cm³", "Neighbours: Pt has 2 Pt at 2.80 Å and 6 Pb at 2.92 Å. Pb has 6 Pt at 2.92 Å. The shortest Pb–Pb distance is 3.79 Å.", "Formation energy: −0.226 eV per atom, from fcc Pt (space group Fm-3m) and fcc Pb (space group Fm-3m).", "Magnetism: no moments. No lower state came from starting with parallel spins.", "Band gap (RPBE): none, so it is a metal. The density of states at the Fermi level, averaged over about 0.1 eV, is 0.55 per eV per atom."]}, "run_times": {"this_calculation": ["RPBE single point, 4 runs (4 atoms): from 4 s (108 k-points, spin-polarised) to 5 s (448 k-points, spin-polarised, light settings) on 4 vCPUs (AMD EPYC), summing to 17 s.", "RPBE relaxation, 2 runs (4 atoms): 8 s (567 k-points, 5 steps) and 11 s (2,700 k-points, 4 steps) on 4 vCPUs (AMD EPYC).", "RPBE single point with band energies (4 atoms, 567 k-points, bands at 201 k-points): 7 s on 4 vCPUs (AMD EPYC).", "Together these used 2.9 vCPU-minutes."]}}